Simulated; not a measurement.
{"formula": "V5O9", "space_group": "P1", "property": "effective masses", "method": {"name": "r²SCAN+U without spin–orbit coupling or phonons, as the bare bands' conductivity masses, averaged over each edge's carriers at 300 K", "program": "The DFT code and BoltzTraP2 26.3.1"}, "notes": ["A carrier's mass is the harmonic mean over directions.", "The distance to the next band is the least at one k-point, among the states within 0.1 eV of the edge.", "A density-of-states mass is that of one band with both spins which would hold as many carriers.", "The moments are held in their order, which a real crystal may have lost at 300 K. Another order, even of nearly the same energy, can halve or double a heavy mass.", "Values are capped at 50 mₑ. A heavier mass is only rough, and the interpolation's noise can make it far too light.", "These masses can depend strongly on the U, and with the same U two codes differed by a quarter in one of our tests. Real carriers in such a crystal may hop as small polarons, which are left out.", "Coordinates of k are in the reciprocal axes of the conventional cell.", "The remaining notes are on the crystal's structure and ground state.", "In our tests on oxides, the gap in r²SCAN with a U missed measured ones by 0.5 eV on average, and was about as often too wide as too narrow.", "r²SCAN+U can choose the wrong magnetic order, or give one to a crystal that really has none."], "caution": "Some of these results are doubtful; see the notes after them.", "values": {"electron_mass_mₑ": 5.8, "electron_masses_by_direction_mₑ": {"at 25° from the normal to the bc plane": 3.6, "at 20° from [1−11]": 5.5, "at 16° from b": 17}, "electron_density_of_states_mass_mₑ": 5.8, "effective_density_of_conduction_states_at_300_K_per_cm3": 3.5e+20, "conduction_bottom_at": "near k = (0.4, 0.19, 0.16)", "distance_to_the_next_conduction_band_of_its_spin_eV": 0.02, "distance_to_the_conduction_bottom_of_the_other_spin_eV": 0.88, "hole_mass_mₑ": 3.0, "hole_masses_by_direction_mₑ": {"at 11° from b": 1.6, "at 7° from a": 2.8, "at 2° from the normal to the ab plane": "over 50"}, "hole_density_of_states_mass_mₑ": 2.4, "effective_density_of_valence_states_at_300_K_per_cm3": 9.5e+19, "valence_top_at": "zone-boundary point k = (0.5, 0.5, 0)", "distance_to_the_next_valence_band_of_its_spin_eV": 0.05, "distance_to_the_valence_top_of_the_other_spin_eV": 2.12}, "structure": {"cell": {"a": 5.526, "b": 6.953, "c": 8.396, "alpha": 70.44, "beta": 74.4, "gamma": 71.83}, "sites": [["V", "1a", 0, 0, 0], ["V", "1a", 0.0072, 0.4935, 0.0093], ["V", "1a", 0.2795, 0.1852, 0.5772], ["V", "1a", 0.2785, 0.6793, 0.5817], ["V", "1a", 0.5436, 0.8615, 0.161], ["V", "1a", 0.5555, 0.3557, 0.1603], ["V", "1a", 0.6389, 0.3403, 0.7796], ["V", "1a", 0.6372, 0.8236, 0.7958], ["V", "1a", 0.9133, 0.0202, 0.3887], ["V", "1a", 0.9241, 0.5321, 0.3704], ["O", "1a", -0.0056, 0.6831, 0.7843], ["O", "1a", 0.0219, 0.7202, 0.4483], ["O", "1a", 0.1831, 0.9818, 0.5077], ["O", "1a", 0.2153, 0.9748, 0.1641], ["O", "1a", 0.2507, 0.9916, 0.8274], ["O", "1a", 0.2896, 0.3678, 0.3512], ["O", "1a", 0.3301, 0.3797, 1.0036], ["O", "1a", 0.3651, 0.3745, 0.6667], ["O", "1a", 0.5252, 0.6401, 0.7231], ["O", "1a", 0.5525, 0.674, 0.3842], ["O", "1a", 0.5891, 0.6455, 0.047], ["O", "1a", 0.6513, 0.029, 0.5602], ["O", "1a", 0.6863, 0.0276, 0.9107], ["O", "1a", 0.6978, 0.0438, 0.2175], ["O", "1a", 0.8574, 0.3096, 0.9497], ["O", "1a", 0.8726, 0.3309, 0.2594], ["O", "1a", 0.8977, 0.3305, 0.6093], ["O", "1a", 0.9623, 0.7158, 0.1194]], "relaxed_in": "r²SCAN+U (U = 1 eV on V)", "starting_structure": "a calculated one from the Materials Project"}, "ground_state": {"method": "r²SCAN+U", "program": "dft", "energy_above_hull_meV_per_atom": 0, "magnetic_order": "ferromagnetic"}, "notes_on_the_results": {"notes": ["Holes, whose edge lies at the zone-boundary point k = (0.5, 0.5, 0): 1.63 mₑ at 11° from b, 2.77 at 7° from a and 64 at 2° from the normal to the ab plane, with a harmonic mean of 3.03. Their density-of-states mass, that of one band with both spins which would hold as many carriers as all their valleys do, is 2.43 mₑ. At the edge's own wavevector, the next band of its spin lies 0.19 eV lower. Among the states within 0.1 eV of the edge, that vertical distance falls to about 0.05 eV. The other spin's edge lies about 2.12 eV lower.", "The gap of these bands, 0.31 eV, is well under HSE06's, 1.38, but HSE06 can overstate the gaps of such compounds, so either may be the nearer.", "The real crystal may be a metal, without these band edges."], "on_the_method": {"known_error": "We have no test on magnets or on bands as narrow as its electrons' and holes', whose masses depend strongly on the functional and the U, and whose real carriers often hop as small polarons."}}, "run_times": {"this_property": ["r²SCAN+U single point with band energies, 6 runs (28 atoms, 168 k-points, spin-polarised): from 82 s (bands at 1 k-point) to 3.5 min (bands at 295 k-points) on 16 vCPUs (AMD EPYC), summing to 16 min.", "BoltzTraP2, band interpolation and Boltzmann transport (28 atoms, 11 bands, 538 irreducible k-points): 15 s on 4 vCPUs (Intel Xeon).", "Together these used 4.4 vCPU-hours."]}}